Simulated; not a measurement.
{"formula": "ZnS", "space_group": "F-43m", "property": "a dopant's or impurity's charge states, levels and formation energy", "of": {"defect": "B on S's site"}, "series": ["Guests on S's site in ZnS (F-43m)", "B on S's site in different crystals"], "results": {"r²SCAN": {"method": {"name": "r²SCAN supercell at one k-point, searched from several starting structures in PBEsol, corrected for its size, and set against HSE06's band edges, with the energies of the states that are stable or nearly so from a larger supercell of 128 atoms", "program": "VASP 6.6.1 for the supercells and the alignment of the band edges, and our DFT code for the host's permittivities, gap in HSE06 and competing phases, with our own scripts for the search, the relaxations and the size correction", "known_error": "As it's run here, against 16 measured levels of s and p elements on a site (12 in Si or Ge), this method was 0.09 eV off on average, or 7% of the gap (34% at worst), where guessing mid-gap is 31% off. That passed our mark. It gave no value for 2 more. The tests of the method as it's run here weren't blind: the calculation, and our rules for which values count, were refined after results on those cases had been seen, though nothing was fitted to them. Formation energies were checked only for 8 interstitial 3d metals in Si, and were 0.43 eV (16%) from measured ones on average, and mostly too low.", "formation_energies": "They are VASP's, all raised by 0.03 eV, which is our DFT code's difference from it on single points at a charge of −1, each with its own elements. That is because VASP's PAW files here are lighter."}, "values": {"host_band_gap_in_HSE06_eV": 3.38, "stable_charges": null, "transition_levels": [{"charges": "+3/+1", "above_valence_band_eV": null, "below_conduction_band_eV": null}, {"charges": "+1/0", "above_valence_band_eV": null, "below_conduction_band_eV": null}, {"charges": "0/-1", "above_valence_band_eV": 1.65, "below_conduction_band_eV": 1.73}, {"charges": "-1/-2", "above_valence_band_eV": 2.57, "below_conduction_band_eV": 0.8}], "formation_energy_with_fermi_level_at_valence_band_top_eV": {"+3": 1.12, "+2": 2.31, "+1": null, "0": 4.23, "-1": 5.88, "-2": 8.45, "-3": 12.13}, "formation_energy_with_fermi_level_in_mid_gap_eV": null, "growth_for_these_energies": {"favours_the_defect": "most", "chemical_potentials_from_elements_at_0_K_eV": {"B": -0.04, "S": -1.97}, "in_equilibrium_with": ["elemental Zn", "solid B₆S from our own calculations"]}, "unpaired_electrons": {"+3": 0, "+1": 0, "0": null, "-1": null, "-2": 1}}, "bader_charges": {"method": "Bader's partition of r²SCAN's density in our DFT code, on VASP's structures and spins, in units of e. They are usually much smaller than formal charges.", "by_the_cell's_charge": {"+3": {"guest": 0.94, "atom_that_it_replaces": -0.97, "nearest_neighbours": [{"element": "Zn", "count": 1, "mean_charge": 0.75, "in_the_perfect_crystal": 0.97}, {"element": "S", "count": 2, "mean_charge": -1.09, "in_the_perfect_crystal": -0.97}]}, "0": {"guest": -0.6, "atom_that_it_replaces": -0.97, "nearest_neighbours": [{"element": "Zn", "count": 4, "mean_charge": 0.84, "in_the_perfect_crystal": 0.97}]}, "−1": {"guest": -0.67, "atom_that_it_replaces": -0.97, "nearest_neighbours": [{"element": "Zn", "count": 4, "mean_charge": 0.76, "in_the_perfect_crystal": 0.97}]}, "−2": {"guest": -0.7, "atom_that_it_replaces": -0.97, "nearest_neighbours": [{"element": "Zn", "count": 4, "mean_charge": 0.67, "in_the_perfect_crystal": 0.97}]}}}, "second_code": {"method": "Our DFT code repeated the stable states in r²SCAN as single points on VASP's structures and spins, with its own PAW files and its own energies of the elements. It then searched each for a lower electronic state, with the spin free and the atoms held. The structures, the band edges, any change in a larger supercell and any hydrogen-like estimate are taken from the first calculation, so those aren't checked.", "levels_above_valence_band": {"(0/−1)": {"VASP_eV": 1.65, "dft_eV": 1.65, "difference_as_percent_of_the_gap": 0.1}, "(−1/−2)": {"VASP_eV": 2.57, "dft_eV": 2.56, "difference_as_percent_of_the_gap": -0.4}}, "search_by_charge": {"+3": "It found no state more than 0.05 eV lower.", "0": "It found no state more than 0.05 eV lower.", "−1": "It found no state more than 0.05 eV lower.", "−2": "It found no state more than 0.05 eV lower."}}}, "HSE06": {"method": {"name": "HSE06 supercell at one k-point, with the atoms relaxed from where r²SCAN left them after a search in PBEsol, and corrected for its size, with r²SCAN's changes of energy in a larger supercell of 128 atoms", "program": "Our DFT code, after the semilocal runs in VASP 6.6.1, with our own scripts for the search, the relaxations and the size correction", "known_error": "As it's run here, against 18 measured levels of s and p elements on a site (13 in Si or Ge), this method was 0.08 eV off on average, or 9% of the gap (36% at worst), and mostly too high, where guessing mid-gap is 32% off. That passed our mark. The tests of the method as it's run here weren't blind: the calculation, and our rules for which values count, were refined after results on those cases had been seen, though nothing was fitted to them."}, "values": {"host_band_gap_eV": 3.38, "stable_charges": null, "transition_levels": [{"charges": "+3/0", "above_valence_band_eV": null, "below_conduction_band_eV": null}, {"charges": "0/-1", "above_valence_band_eV": 1.75, "below_conduction_band_eV": 1.63}, {"charges": "-1/-2", "above_valence_band_eV": 2.64, "below_conduction_band_eV": 0.74}], "capture_of_a_carrier": {"charge_before": -1, "captures": "hole", "zero_phonon_line_eV": 1.75, "relaxation_energy_eV": 0.59, "mean_phonon_energy_meV": 30, "huang_rhys_factor": 19.6, "classical_barrier_to_nonradiative_capture_eV": 0.57, "emission_peak_if_radiative_eV": 1.16, "emission_width_at_300_K_eV": 0.43}}}, "DD-RSH-CAM": {"method": {"name": "DD-RSH-CAM supercell at one k-point, with the atoms relaxed from where r²SCAN left them after a search in PBEsol, and corrected for its size, with r²SCAN's changes of energy in a larger supercell of 128 atoms", "program": "Our DFT code, after the semilocal runs in VASP 6.6.1, with our own scripts for the search, the relaxations and the size correction", "known_error": "As it's run here, against 16 measured levels of s and p elements on a site (13 in Si or Ge), this method was 0.10 eV off on average, or 10% of the gap (42% at worst), and mostly too high, where guessing mid-gap is 31% off. That passed our mark. It gave no value for 2 more. The tests of the method as it's run here weren't blind: the calculation, and our rules for which values count, were refined after results on those cases had been seen, though nothing was fitted to them."}, "values": {"host_band_gap_eV": 4.09, "stable_charges": null, "transition_levels": [{"charges": "+3/0", "above_valence_band_eV": null, "below_conduction_band_eV": null}, {"charges": "0/-1", "above_valence_band_eV": 2.3, "below_conduction_band_eV": 1.8}, {"charges": "-1/-2", "above_valence_band_eV": 3.22, "below_conduction_band_eV": 0.88}]}}}, "explaining_quantities": {"about": "These are for the first supercell, and the charges that came out stable, except those whose energy is only an estimate. Each functional relaxes from the last one's structure, and stops once it's predicted to gain under 8 meV more (16 in r²SCAN, after its first step), so distances may be a few hundredths of an Å off its own minimum, or still the last one's. One k-point can split bonds that should be equal, by as much as 6% for a soft centre in a narrow gap, and so a splitting of that size doesn't show a real distortion. A guest's move off its site may be false too. Orbitals are Kohn–Sham ones at the supercell's one k-point, which misses the band edges, and count from that functional's own valence-band top with no correction for the cell's charge, so they aren't transition levels. The nearest atoms needn't all be bonded.", "host_band_edges_on_r²SCAN's_structure_with_the_mean_potentials_aligned": {"r²SCAN": {"valence_band_top_eV": 0.0, "conduction_band_bottom_eV": 2.71}, "HSE06": {"valence_band_top_eV": -0.45, "conduction_band_bottom_eV": 2.92}}, "host_static_permittivity_in_r²SCAN_principal_values": [8.5, 8.5, 8.5], "r²SCAN": {"moments_and_shares": "within VASP's atomic spheres", "nearest_atoms_of_the_replaced_atom_Å": {"Zn": [2.33, 2.33, 2.34, 2.34]}, "by_charge": {"+3": {"is_settled": false, "nearest_atoms_Å": {"S": [1.85, 1.85], "Zn": [2.01, 2.75]}, "guest_off_its_site_Å": 2.3, "largest_move_of_a_host_atom_Å": 0.84, "the_cell's_moment_μB": 0, "highest_filled_orbital": {"eV": -0.14, "percent_on_the_guest": 15}, "lowest_empty_orbital": {"eV": 2.3, "percent_on_the_guest": 44}}, "0": {"is_settled": false, "no_atom_moved_in_this_functional": true, "nearest_atoms_Å": {"Zn": [2.19, 2.19, 2.2, 2.2]}, "guest_off_its_site_Å": 0.02, "largest_move_of_a_host_atom_Å": 0.14, "the_cell's_moment_μB": 3, "moment_on_the_guest_μB": 0.77, "highest_filled_orbital": {"eV": 0.3, "percent_on_the_guest": 23}, "lowest_empty_orbital": {"eV": 1.31, "percent_on_the_guest": 28}}, "-1": {"is_settled": false, "no_atom_moved_in_this_functional": true, "nearest_atoms_Å": {"Zn": [2.04, 2.06, 2.15, 2.15]}, "guest_off_its_site_Å": 0.07, "largest_move_of_a_host_atom_Å": 0.33, "the_cell's_moment_μB": 2, "moment_on_the_guest_μB": 0.49, "highest_filled_orbital": {"eV": 0.76, "percent_on_the_guest": 28}, "lowest_empty_orbital": {"eV": 1.89, "percent_on_the_guest": 26}}, "-2": {"is_settled": false, "no_atom_moved_in_this_functional": true, "nearest_atoms_Å": {"Zn": [2.0, 2.01, 2.04, 2.04]}, "guest_off_its_site_Å": 0.06, "largest_move_of_a_host_atom_Å": 0.43, "the_cell's_moment_μB": 1, "moment_on_the_guest_μB": 0.25, "highest_filled_orbital": {"eV": 1.34, "percent_on_the_guest": 30}, "lowest_empty_orbital": {"eV": 2.57, "percent_on_the_guest": 25}}}}, "HSE06": {"moments_and_shares": "Hirshfeld's and Voronoi's, in our DFT code", "nearest_atoms_of_the_replaced_atom_Å": {"Zn": [2.33, 2.33, 2.34, 2.34]}, "by_charge": {"+3": {"is_settled": false, "nearest_atoms_Å": {"S": [1.85, 1.85], "Zn": [2.02, 2.76]}, "guest_off_its_site_Å": 2.3, "largest_move_of_a_host_atom_Å": 0.83, "the_cell's_moment_μB": 0, "highest_filled_orbital": {"eV": -0.07, "percent_on_the_guest": 22}, "lowest_empty_orbital": {"eV": 3.02, "percent_on_the_guest": 39}}, "0": {"is_settled": false, "nearest_atoms_Å": {"Zn": [2.21, 2.21, 2.22, 2.22]}, "guest_off_its_site_Å": 0.01, "largest_move_of_a_host_atom_Å": 0.12, "the_cell's_moment_μB": 3, "moment_on_the_guest_μB": 1.24, "highest_filled_orbital": {"eV": 0.32, "percent_on_the_guest": 32}, "lowest_empty_orbital": {"eV": 2.11, "percent_on_the_guest": 37}}, "-1": {"is_settled": false, "nearest_atoms_Å": {"Zn": [2.05, 2.07, 2.16, 2.17]}, "guest_off_its_site_Å": 0.09, "largest_move_of_a_host_atom_Å": 0.32, "the_cell's_moment_μB": 2, "moment_on_the_guest_μB": 0.76, "highest_filled_orbital": {"eV": 0.95, "percent_on_the_guest": 35}, "lowest_empty_orbital": {"eV": 2.67, "percent_on_the_guest": 35}}, "-2": {"is_settled": false, "nearest_atoms_Å": {"Zn": [2.01, 2.01, 2.04, 2.04]}, "guest_off_its_site_Å": 0.06, "largest_move_of_a_host_atom_Å": 0.43, "the_cell's_moment_μB": 1, "moment_on_the_guest_μB": 0.37, "highest_filled_orbital": {"eV": 1.51, "percent_on_the_guest": 39}, "lowest_empty_orbital": {"eV": 3.29, "percent_on_the_guest": 34}}}}, "DD-RSH-CAM": {"moments_and_shares": "Hirshfeld's and Voronoi's, in our DFT code", "nearest_atoms_of_the_replaced_atom_Å": {"Zn": [2.33, 2.33, 2.34, 2.34]}, "by_charge": {"+3": {"is_settled": false, "nearest_atoms_Å": {"S": [1.84, 1.84], "Zn": [2.06, 2.77]}, "guest_off_its_site_Å": 2.29, "largest_move_of_a_host_atom_Å": 0.78, "the_cell's_moment_μB": 0, "highest_filled_orbital": {"eV": 0.0, "percent_on_the_guest": 25}, "lowest_empty_orbital": {"eV": 3.61, "percent_on_the_guest": 36}}, "0": {"is_settled": false, "nearest_atoms_Å": {"Zn": [2.22, 2.22, 2.23, 2.23]}, "guest_off_its_site_Å": 0.01, "largest_move_of_a_host_atom_Å": 0.11, "the_cell's_moment_μB": 3, "moment_on_the_guest_μB": 1.29, "highest_filled_orbital": {"eV": 0.39, "percent_on_the_guest": 36}, "lowest_empty_orbital": {"eV": 2.88, "percent_on_the_guest": 38}}, "-1": {"is_settled": false, "nearest_atoms_Å": {"Zn": [2.08, 2.1, 2.18, 2.18]}, "guest_off_its_site_Å": 0.09, "largest_move_of_a_host_atom_Å": 0.3, "the_cell's_moment_μB": 2, "moment_on_the_guest_μB": 0.81, "highest_filled_orbital": {"eV": 1.27, "percent_on_the_guest": 38}, "lowest_empty_orbital": {"eV": 3.54, "percent_on_the_guest": 37}}, "-2": {"is_settled": false, "nearest_atoms_Å": {"Zn": [2.02, 2.02, 2.05, 2.05]}, "guest_off_its_site_Å": 0.07, "largest_move_of_a_host_atom_Å": 0.43, "the_cell's_moment_μB": 1, "moment_on_the_guest_μB": 0.39, "highest_filled_orbital": {"eV": 1.72, "percent_on_the_guest": 42}, "lowest_empty_orbital": {"eV": 4.14, "percent_on_the_guest": 35}}}}}, "structure": {"host": {"relaxed_in": "r²SCAN", "relaxed_by": "our DFT code", "cell": {"a": 5.39}, "sites": [["Zn", "4a", 0, 0, 0], ["S", "4c", 0.25, 0.25, 0.25]], "starting_structure": "a measured one from the Crystallography Open Database"}, "defect_in_r²SCAN": {"supercell_vectors_Å": [[-8.085, 0.0, 8.085], [0.0, 8.085, 8.085], [-8.085, 8.085, 0.0]], "the_16_nearest_atoms_from_the_guest_by_charge_Å": {"+3, not settled": [["S", -1.02, -0.15, -1.54], ["S", -0.44, 1.56, 0.91], ["Zn", 0.67, -1.88, 0.15], ["Zn", -2.6, 0.91, -0.09], ["Zn", 0.31, 0.98, 2.99], ["Zn", 0.56, 0.98, -2.97], ["S", 1.92, 2.21, -1.56], ["S", -0.85, -3.21, 1.27], ["Zn", 0.62, 3.56, -0.21], ["Zn", 3.5, 1.1, -0.38], ["S", -3.6, -0.56, 1.3], ["S", 1.81, -3.15, -1.36], ["Zn", -2.22, -1.9, 2.6], ["Zn", -2.14, -1.92, -2.72], ["S", -0.87, -0.61, 4.01], ["S", 1.83, -0.53, -4.11]], "0, not settled": [["Zn", -1.27, 1.25, 1.27], ["Zn", 1.27, 1.25, -1.27], ["Zn", -1.27, -1.28, -1.26], ["Zn", 1.27, -1.28, 1.27], ["S", 0.01, 2.66, -2.68], ["S", -2.68, 2.66, 0.01], ["S", -0.01, 2.66, 2.68], ["S", 2.68, 2.66, 0.0], ["S", -2.68, -0.03, -2.67], ["S", 2.68, -0.02, 2.68], ["S", 2.69, -0.02, -2.69], ["S", -2.69, -0.01, 2.69], ["S", 0.0, -2.7, -2.68], ["S", 0.0, -2.7, 2.68], ["S", 2.68, -2.7, 0.0], ["S", -2.68, -2.7, 0.0]], "-1, not settled": [["Zn", 1.22, -1.01, 1.28], ["Zn", -1.25, -0.97, -1.31], ["Zn", 1.17, 1.26, -1.29], ["Zn", -1.23, 1.26, 1.23], ["S", 2.66, -2.59, 0.03], ["S", -2.69, -2.58, -0.06], ["S", 0.01, -2.6, 2.68], ["S", -0.05, -2.59, -2.7], ["S", 2.64, 2.73, -0.05], ["S", 2.66, 0.06, -2.71], ["S", -2.71, 0.06, 2.67], ["S", -0.03, 2.74, 2.67], ["S", -2.69, 2.73, 0.01], ["S", 2.71, 0.08, 2.72], ["S", -0.01, 2.75, -2.71], ["S", -2.75, 0.09, -2.75]], "-2, not settled": [["Zn", 1.04, -1.16, 1.25], ["Zn", -1.05, -1.17, -1.24], ["Zn", 0.96, 1.37, -1.16], ["Zn", -0.96, 1.36, 1.18], ["S", 2.64, 0.11, -2.65], ["S", -2.63, 0.11, 2.66], ["S", -2.67, -2.64, -0.03], ["S", 2.67, -2.63, 0.05], ["S", -2.65, 0.0, -2.68], ["S", 2.66, 0.0, 2.69], ["S", -2.64, 2.74, 0.04], ["S", 2.65, 2.74, -0.02], ["S", 0.03, -2.69, -2.73], ["S", -0.02, -2.68, 2.74], ["S", -0.03, 2.79, -2.73], ["S", 0.05, 2.79, 2.74]]}}}, "notes": {"on all the methods": ["Charges from +3 to −3 were calculated, in a supercell of 54 atoms whose images lie 11.4 Å apart. There, at one mean-value k-point, away from Γ, VASP relaxed 106 defect structures with PBEsol, and then, with r²SCAN, the best at each charge that the defect held. A relaxation stops, often at its first step in the second functional, once it is predicted to gain under 4 meV more in the first or 8 meV in the second (16 after its first step), and that gain is counted. One that runs out of steps may have up to 50 meV left. The size correction (after Kumagai and Oba) uses a static permittivity of 8.5. Of the structures in PBEsol, 68 began from random distortions, at charges of +3, +2, +1, 0, −1, −2 and −3. Where PBEsol left other forms near the best there, the lowest few were relaxed in r²SCAN too. Last, eight in PBEsol began from the best structure of a nearby charge. That stage, with its finds carried to nearby charges, lowered the first supercell's own state by 0.09 eV at +3 and 0.06 eV at +2.", "No charge more positive than +3 was calculated, though it may reach one, so a level may be missing, and the formation energy too high.", "At a charge of +3 it has moved so far that it is really an interstitial beside a vacancy.", "Only the nearest neighbours are listed, so longer bonds may be left out.", "Every value leaves out spin–orbit coupling, which in r²SCAN narrows the host's gap by 0.02 eV (1%).", "The host was relaxed with its symmetry kept. On a coarser k-mesh that both codes took, VASP's gap with the supercell's PAW files differs from our DFT code's in HSE06 by −0.023 eV (−0.7%), and in DD-RSH-CAM by −0.018 eV (−0.4%).", "DD-RSH-CAM's share of exact exchange comes from the electronic permittivity in r²SCAN, and wasn't made self-consistent. Fitted to the screening in the random-phase approximation on r²SCAN's bands, its inverse range is 1.30 Å⁻¹.", "The search can still miss a lower structure. In 91 settled defects of a random sample, twelve further random starting structures at each charge that they held lowered the least energy at some Fermi level by over 0.1 eV in 11, in r²SCAN's first supercell. The median of those falls was 0.4 eV (17% of the gap), and the largest 1.9 eV. Counting unstable charges too, 27 of 424 states fell by over 0.1 eV. This record's values include no such further random structures.", "At a charge of +3 and +2, the stage with random starts replaced the search's earlier state, for a gain of under 0.5 eV. That earlier state didn't go on to any larger supercell or hybrid, where it could be the lower. ", "To scale any error here, 0.1 eV is 3% of this crystal's gap in HSE06. The tests and other runs of ours that the methods' notes cite mostly used earlier builds of the programs."], "on r²SCAN": ["Aligned by the mean electrostatic potential, HSE06's valence-band top lies 0.45 eV below r²SCAN's, and its conduction-band bottom 0.21 eV above r²SCAN's, whose gap is 2.71 eV with the supercell's settings. Unless it is said below, a deep level stays put while those edges move, so its depth changes by that edge's shift.", "With r²SCAN, VASP also relaxed the states that are stable or nearly so in a larger supercell, of 128 atoms whose images lie 15.2 Å apart, and corrected them likewise. That changed their energies by −0.08 eV at +3, −0.02 eV at +2, +0.36 eV at +1, −0.01 eV at 0, +0.02 eV at −1 and +0.06 eV at −2. The results include those changes, while the structures and the relaxation that follows a capture are the first cell's. Any other charge takes the change of the nearest one that was repeated. Counting from the valence-band top, the first cell alone gave (+3/+1) at 0.93 eV; (+1/0) at 1.17 eV; (0/−1) at 1.62 eV; (−1/−2) at 2.54 eV. Not all of that is settled.", "At a charge of −2, with one unpaired electron and 39% of the atoms' spin on one B, it has 4 Zn at 2.00 to 2.04 Å, where S had 4 Zn at 2.33 Å. At a charge of −1, with two unpaired electrons and 39% of the atoms' spin on one B, it has 4 Zn at 2.04 to 2.15 Å, where S had 4 Zn at 2.33 Å. At a charge of 0, with three unpaired electrons and 42% of the atoms' spin on one B, it has 4 Zn at 2.19 Å, where S had 4 Zn at 2.33 Å. At a charge of +3, it has 2 S at 1.85 Å and 1 Zn at 2.01 Å, where S had 4 Zn at 2.33 Å (of which 3 Zn are now 3.16 to 5.02 Å away), and lies 2.3 Å off the site, and one S atom has moved 0.8 Å towards the defect's site.", "At a charge of +1 it or the atoms near it can rearrange, but the best such structure that was found misses being stable by 0.24 eV where it comes nearest: it has 1 S at 1.87 Å and 3 Zn at 2.05 to 2.28 Å, where S had 4 Zn at 2.33 Å (of which 1 Zn is now 3.12 Å away), and lies 0.8 Å off the site, and one S atom has moved 1.2 Å towards the defect's site.", "Of that relaxation, 0.13 eV is the correction for the cell's size, mostly for the ions' polarisation beyond it. The motion and its forces are only those within the cell. By the forces that set off that motion, the phonons' mean energy is 34 meV, and so the Huang–Rhys factor is 15. That makes the band 0.31 eV wide at half its height in the cold, and 0.41 eV at 300 K. The two states' parabolas cross 0.74 eV up, which is the classical barrier to capture without light. Any error in HSE06's gap passes into these energies. Stiff modes rule the phonons' mean energy, so the Huang–Rhys factor is a lower bound. In our tests of an earlier version of this method in GaN, emission peaks were 0.15 to 0.9 eV too low, or 4 to 26% of its gap.", "The spin isn't settled, since in the first supercell, with one unpaired electron the charge of 0 lies only about 0.11 eV higher than with three; and with no unpaired electrons the charge of −1 lies only about 0.14 eV higher than with two.", "The closed shell at a charge of +1 came out unstable beside a stable open one, from whose structure it may not have been started. So a lower form or spin of it may have been missed, and its energy and levels aren't settled. That charge may be the lowest in mid-gap, so the energy there isn't settled.", "These numbers aren't settled, and are only for information. The charges that came out stable are +3, 0, −1 and −2. With the Fermi level at the valence-band top, the formation energy came out at 3.43 eV at a charge of +1. Counted from the valence-band top, the runs put the level (+3/0) at 1.03 eV. In mid-gap the formation energy came out at 4.19 eV.", "The size correction reaches 2.3 eV in the first supercell, so the energy at a charge of −3 is less sure. HSE06 often makes so wide a gap too narrow, by a few tenths of an eV or, in the widest, by over 2 eV, so levels may lie further from one edge or both than is given, and one just inside the true gap may be missed. The edges' error also passes into the formation energies of charged states, and of those with a shallow or localised carrier.", "The chemical potentials rest on energies at 0 K in r²SCAN, by our DFT code, of the elements, the host and any competing phases, each relaxed within its symmetry and searched for lower magnetic states in small cells. Those phases were picked from lists of known and predicted crystals by earlier calculations and learned potentials' estimates, so one may have been missed. Unmeasured cells that seem to be only the host with a little of the guest weren't counted.", "The potentials depend on a compound of which our lists have no measured structure. If it isn't really so stable, the defect would usually cost less."], "on HSE06": ["Our DFT code then relaxed the perfect cell and nine of the defect's structures in HSE06, on the same lattice. The perfect cell's atoms hardly moved. The valence-band top is the perfect cell's highest level, moved by HSE06's step from its k-point to the true top, and the gap of 3.4 eV is HSE06's by our DFT code.", "The study in r²SCAN has these doubts. The closed shell at a charge of +1 came out unstable beside a stable open one, from whose structure it may not have been started. So a lower form or spin of it may have been missed, and its energy and levels aren't settled. That charge may be the lowest in mid-gap, so the energy there isn't settled. The hybrid started only from its structures, so a level beside a charge of +1 isn't settled here either.", "At each structure's end our DFT code searched for a lower electronic state, with the net spin free. The atoms were held in that search, so it can miss a state that is lower only once they have moved. For the states that count it found none more than 0.03 eV lower.", "With r²SCAN, VASP also relaxed the states that are stable or nearly so in a larger supercell, of 128 atoms whose images lie 15.2 Å apart, and corrected them likewise. That changed their energies by −0.08 eV at +3, −0.02 eV at +2, +0.36 eV at +1, −0.01 eV at 0, +0.02 eV at −1 and +0.06 eV at −2. HSE06 wasn't run in that cell, and its energies at those charges are given the same changes. Any other charge takes the change of the nearest one that was repeated.", "As the Fermi level rises through the gap, the defect's charge seems to go from +3 to 0, then −1, then −2. (+3/0) isn't settled, and came out 1.14 eV above the valence-band top and 2.24 eV below the conduction-band bottom. It takes more than one electron at once (negative U), and there the charge +2 lies 0.10 eV higher and +1 lies 0.22 eV higher. (0/−1) lies 1.75 eV above the valence-band top and 1.63 eV below the conduction-band bottom. (−1/−2) lies 2.64 eV above the valence-band top and 0.74 eV below the conduction-band bottom.", "Counting from the valence-band top, the study from r²SCAN's energies, in the same gap, has (+3/0) at 1.03 eV; (0/−1) at 1.65 eV; (−1/−2) at 2.57 eV. Not all of that study's levels are settled.", "At a charge of −2, with one unpaired electron and 37% of the atoms' spin on one B, it has 4 Zn at 2.01 to 2.04 Å, where S had 4 Zn at 2.33 Å. At a charge of −1, with two unpaired electrons and 38% of the atoms' spin on one B, it has 4 Zn at 2.05 to 2.17 Å, where S had 4 Zn at 2.33 Å. At a charge of 0, with three unpaired electrons and 41% of the atoms' spin on one B, it has 4 Zn at 2.22 Å, where S had 4 Zn at 2.33 Å. At a charge of +3, it has 2 S at 1.85 Å and 1 Zn at 2.02 Å, where S had 4 Zn at 2.33 Å (of which 3 Zn are now 3.16 to 5.01 Å away), and lies 2.3 Å off the site, and one S atom has moved 0.8 Å towards the defect's site.", "At a charge of +1 it can rearrange, but the best such structure that was found misses being stable by 0.22 eV where it comes nearest: it has 1 S at 1.86 Å and 3 Zn at 2.07 to 2.29 Å, where S had 4 Zn at 2.33 Å (of which 1 Zn is now 3.14 Å away), and lies 0.8 Å off the site, and one S atom has moved 1.2 Å towards the defect's site.", "The defect's own relaxation in HSE06 gained 0.01 eV at +3, 0.01 eV at +2, 0.01 eV at +1, 0.02 eV at 0, 0.01 eV at −1, 0.01 eV at −2 and 0.01 eV at −3.", "At a charge of −1 the defect can capture a hole from the valence-band top, which frees 1.75 eV. The atoms then move, by 3.4 amu^½ Å in mass-weighted distance, and give 0.59 eV to phonons, so the emission peaks at 1.16 eV. Of that relaxation, 0.13 eV is the correction for the cell's size, mostly for the ions' polarisation beyond it. The motion and its forces are only those within the cell. By the forces that set off that motion, the phonons' mean energy is 30 meV, and so the Huang–Rhys factor is 20. That makes the band 0.31 eV wide at half its height in the cold, and 0.43 eV at 300 K. The two states' parabolas cross 0.57 eV up, which is the classical barrier to capture without light. Any error in HSE06's gap passes into these energies. Stiff modes rule the phonons' mean energy, so the Huang–Rhys factor is a lower bound. This hybrid's light, as it's calculated here, wasn't checked against measurement.", "HSE06 often makes so wide a gap too narrow, by a few tenths of an eV or, in the widest, by over 2 eV, so levels may lie further from one edge or both than is given, and one just inside the true gap may be missed."], "on DD-RSH-CAM": ["Our DFT code then relaxed the perfect cell and nine of the defect's structures in DD-RSH-CAM, on the same lattice. The perfect cell's atoms hardly moved. The valence-band top is the perfect cell's highest level, moved by DD-RSH-CAM's step from its k-point to the true top, and the gap of 4.1 eV is DD-RSH-CAM's by our DFT code. DD-RSH-CAM's share of exact exchange falls from 100% at short range to 18% at long range, which is the inverse of the crystal's electronic permittivity, and is half way between at 0.4 Å.", "The study in r²SCAN has these doubts. The closed shell at a charge of +1 came out unstable beside a stable open one, from whose structure it may not have been started. So a lower form or spin of it may have been missed, and its energy and levels aren't settled. That charge may be the lowest in mid-gap, so the energy there isn't settled. The hybrid started only from its structures, so a level beside a charge of +1 isn't settled here either.", "At each structure's end our DFT code searched for a lower electronic state, with the net spin free. The atoms were held in that search, so it can miss a state that is lower only once they have moved. For the states that count it found none more than 0.03 eV lower.", "With r²SCAN, VASP also relaxed the states that are stable or nearly so in a larger supercell, of 128 atoms whose images lie 15.2 Å apart, and corrected them likewise. That changed their energies by −0.08 eV at +3, −0.02 eV at +2, +0.36 eV at +1, −0.01 eV at 0, +0.02 eV at −1 and +0.06 eV at −2. DD-RSH-CAM wasn't run in that cell, and its energies at those charges are given the same changes. Any other charge takes the change of the nearest one that was repeated.", "As the Fermi level rises through the gap, the defect's charge seems to go from +3 to 0, then −1, then −2. (+3/0) isn't settled, and came out 1.51 eV above the valence-band top and 2.59 eV below the conduction-band bottom. It takes more than one electron at once (negative U), and there the charge +2 lies 0.03 eV higher and +1 lies 0.25 eV higher. (0/−1) lies 2.30 eV above the valence-band top and 1.80 eV below the conduction-band bottom. (−1/−2) lies 3.22 eV above the valence-band top and 0.88 eV below the conduction-band bottom.", "Counting from the valence-band top, the study from r²SCAN's energies, in HSE06's gap of 3.4 eV, has (+3/0) at 1.03 eV; (0/−1) at 1.65 eV; (−1/−2) at 2.57 eV. Not all of that study's levels are settled.", "At a charge of −2, with one unpaired electron and 39% of the atoms' spin on one B, it has 4 Zn at 2.02 to 2.05 Å, where S had 4 Zn at 2.33 Å. At a charge of −1, with two unpaired electrons and 40% of the atoms' spin on one B, it has 4 Zn at 2.08 to 2.18 Å, where S had 4 Zn at 2.33 Å. At a charge of 0, with three unpaired electrons and 43% of the atoms' spin on one B, it has 4 Zn at 2.23 Å, where S had 4 Zn at 2.33 Å. At a charge of +3, it has 2 S at 1.84 Å and 1 Zn at 2.06 Å, where S had 4 Zn at 2.33 Å (of which 3 Zn are now 3.11 to 4.98 Å away), and lies 2.3 Å off the site, and one S atom has moved 0.8 Å towards the defect's site.", "At a charge of +1 it can rearrange, but the best such structure that was found misses being stable by 0.25 eV where it comes nearest: it has 1 S at 1.86 Å and 3 Zn at 2.11 to 2.32 Å, where S had 4 Zn at 2.33 Å (of which 1 Zn is now 3.10 Å away), and lies 0.8 Å off the site, and one S atom has moved 1.2 Å towards the defect's site.", "The defect's own relaxation in DD-RSH-CAM gained 0.04 eV at +3, 0.04 eV at +2, 0.06 eV at +1, 0.04 eV at 0, 0.04 eV at −1, 0.02 eV at −2 and 0.01 eV at −3.", "At a charge of −1 the defect can capture a hole from the valence-band top, which frees 2.30 eV. Of that relaxation, 0.13 eV is the correction for the cell's size, mostly for the ions' polarisation beyond it. The motion and its forces are only those within the cell. By the forces that set off that motion, the phonons' mean energy is 30 meV, and so the Huang–Rhys factor is 20. That makes the band 0.31 eV wide at half its height in the cold, and 0.43 eV at 300 K. The two states' parabolas cross 1.3 eV up, which is the classical barrier to capture without light. Any error in DD-RSH-CAM's gap passes into these energies. Stiff modes rule the phonons' mean energy, so the Huang–Rhys factor is a lower bound. This hybrid's light, as it's calculated here, wasn't checked against measurement."]}, "run_times": ["HSE06 single point, with a search for lower states, in our DFT code, 2 runs (54 atoms): 114 to 136 s each on 8 vCPUs (AMD EPYC, Intel Xeon).", "HSE06 relaxation, with a search for lower states, in our DFT code, 10 runs (54 atoms): 51 to 991 s each on 8 vCPUs (AMD EPYC, Intel Xeon).", "HSE06 band edges of the host in our DFT code (2 atoms): 4 s on 16 vCPUs (AMD EPYC).", "DD-RSH-CAM single point, with a search for lower states, in our DFT code, 2 runs (54 atoms): 187 to 196 s each on 8 vCPUs (AMD EPYC, Intel Xeon).", "DD-RSH-CAM relaxation, with a search for lower states, in our DFT code, 10 runs (54 atoms): 152 to 959 s each on 8 vCPUs (AMD EPYC, Intel Xeon).", "DD-RSH-CAM band edges of the host in our DFT code (2 atoms): 7 s on 16 vCPUs (AMD EPYC).", "HSE06 single point of a reference in our DFT code, 2 runs (12 to 32 atoms): 18 to 44 s each on 8 vCPUs (AMD EPYC).", "r²SCAN single point, with a search for lower states, in our DFT code, 5 runs (54 atoms): 24 to 188 s each on 8 vCPUs (AMD EPYC, Intel Xeon).", "r²SCAN single point of a reference in our DFT code, 2 runs (12 to 32 atoms): 5 s each on 8 vCPUs (AMD EPYC)."]}